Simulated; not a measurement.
{"formula": "Co", "space_group": "Fm-3m", "property": "Bader charges", "method": {"name": "r²SCAN, with Bader's analysis of the density", "program": "our DFT code", "known_error": "In our tests on over 100 crystals, our DFT code's and VASP's mean charges of an element differed by 0.01 e in the median, and by about 0.3 e at most, in perchlorates, where our DFT code's match a calculation with all the electrons."}, "notes": ["A Bader charge is not an oxidation state: in a salt it's usually smaller, and in an alloy it also counts how the atoms share the space.", "Our own script averages the atoms' charges, and gives any maximum of the density on a bond between two like atoms of a non-metal or metalloid to those atoms.", "Electrons between the atoms, as in an electride, count as an atom's unless the density has a maximum there.", "The remaining notes are on the crystal's structure and ground state.", "A real form can lie above another if it is made at high pressure or temperature. DFT can also misrank two forms, as r²SCAN puts rutile above anatase, and hcp Co above bcc.", "r²SCAN can give a metal moments that are too large, or that the real one lacks, and can choose the wrong order."], "structure": {"cell": {"a": 3.513}, "sites": [["Co", "4a", 0, 0, 0]], "relaxed_in": "r²SCAN", "starting_structure": "a measured one from the Crystallography Open Database"}, "values": {"mean_charges_e": {"Co": 0.0}, "mean_basin_volumes_Å3": {"Co": 10.8}}, "ground_state": {"method": "r²SCAN", "program": "our DFT code", "energy_above_hull_meV_per_atom": 6, "magnetic_order": "ferromagnetic"}, "notes_on_the_results": {"notes": ["The remaining notes are on the crystal's structure and ground state.", "The crystal lies 6 meV per atom above another structure of this formula, one from the Materials Project in space group Im-3m."]}, "run_times": {"this_property": ["Our DFT code, r²SCAN single point with Bader charges (1 atom, 27×27×27 k-mesh, spin-polarised): 7 s on 4 vCPUs (AMD EPYC)."]}}